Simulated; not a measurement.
{"formula": "CeBC", "space_group": "P2_12_12_1", "property": "magnetic ground state among collinear orders", "method": {"name": "r²SCAN", "program": "dft", "known_error": "On compounds of Ce, Yb and the actinides in our tests, it told rightly whether a magnet has a net moment or is an antiferromagnet in 29 of 41, and gave moments to 30 of 43 that have no magnetic order. Its competing phases and elements may have used any of our builds. Put on one zero, their energies agreed within 0.13 meV per atom in nine of ten, but about one magnetic run in fifty ended in another state."}, "notes": ["The moments are spins alone, and a site's is that within a sphere whose radius is about 0.4 of its atom's shortest bond.", "A label such as Ce1 counts that element's sites, in the structure's order.", "r²SCAN leaves the 4f electron of trivalent Ce at the Fermi level, which can make an insulator a metal. A partly filled 4f shell has several states in r²SCAN, and a calculation can end in one that is up to 0.1 eV per atom above the lowest.", "r²SCAN can give a metal moments that are too large, or that the real one lacks, and can choose the wrong order.", "The moment on Ce is the spin alone, without the orbital moment, which opposes the spin and is usually larger."], "caution": "Some of these results are doubtful; see the notes after them.", "structure": {"cell": {"a": 8.43, "b": 8.422, "c": 12.114}, "sites": [["Ce", "4a", 0.0532, 0.0972, 0.1393], ["Ce", "4a", 0.059, 0.6992, 0.6348], ["Ce", "4a", 0.1601, 0.5926, 0.9052], ["Ce", "4a", 0.1573, 0.9895, 0.4156], ["Ce", "4a", 0.2451, 0.2895, 0.6692], ["B", "4a", 0.0239, 0.8925, 0.9582], ["B", "4a", 0.0605, 0.2947, 0.322], ["B", "4a", 0.1054, 0.9794, 0.7383], ["B", "4a", 0.1218, 0.3987, 0.2156], ["B", "4a", 0.1832, 0.303, 0.9926], ["C", "4a", 0.0255, 0.3024, 0.4419], ["C", "4a", 0.0575, 0.8868, 0.8374], ["C", "4a", 0.1439, 0.995, 0.6204], ["C", "4a", 0.1519, 0.3986, 0.0946], ["C", "4a", 0.2508, 0.3033, 0.8796]], "relaxed_in": "r²SCAN", "starting_structure": "a calculated one from the Materials Project"}, "values": {"magnetic_order": "antiferromagnetic", "kind_of_order_is_decided_in_this_method": true, "net_moment_μB_per_formula_unit": 0.0, "site_moments_μB": {"Ce1": [0.61, -0.61], "Ce2": [0.74, -0.74], "Ce3": [0.76, -0.76], "Ce4": [0.67, -0.67], "Ce5": [0.76, -0.76]}, "list_of_orders": [{"order": "spins opposed in none of the Ce3–Ce5 pairs at 3.46 Å, none of the Ce2–Ce3 pairs at 3.50 Å, all of the Ce3–Ce4 pairs at 3.54 Å, all of the Ce1–Ce2 pairs at 3.57 Å and none of the Ce2–Ce5 pairs at 3.57 Å", "energy_meV_per_magnetic_atom": -7.1}, {"order": "spins opposed in none of the Ce3–Ce5 pairs at 3.46 Å, half of the Ce2–Ce3 pairs at 3.50 Å, half of the Ce3–Ce4 pairs at 3.54 Å, all of the Ce1–Ce2 pairs at 3.57 Å and half of the Ce2–Ce5 pairs at 3.57 Å", "energy_meV_per_magnetic_atom": -6.5}, {"order": "spins opposed in none of the Ce3–Ce5 pairs at 3.46 Å, none of the Ce2–Ce3 pairs at 3.50 Å, all of the Ce3–Ce4 pairs at 3.54 Å, all of the Ce1–Ce2 pairs at 3.57 Å and half of the Ce2–Ce5 pairs at 3.57 Å", "energy_meV_per_magnetic_atom": -6.4}, {"order": "the ground state's order (spins opposed in none of the Ce3–Ce5 pairs at 3.46 Å, none of the Ce2–Ce3 pairs at 3.50 Å, all of the Ce3–Ce4 pairs at 3.54 Å, all of the Ce1–Ce2 pairs at 3.57 Å and all of the Ce2–Ce5 pairs at 3.57 Å)", "energy_meV_per_magnetic_atom": -6.2}, {"order": "spins opposed in all of the Ce3–Ce5 pairs at 3.46 Å, half of the Ce2–Ce3 pairs at 3.50 Å, half of the Ce3–Ce4 pairs at 3.54 Å, all of the Ce1–Ce2 pairs at 3.57 Å and half of the Ce2–Ce5 pairs at 3.57 Å", "energy_meV_per_magnetic_atom": -2.3}, {"order": "spins opposed in none of the Ce3–Ce5 pairs at 3.46 Å, none of the Ce2–Ce3 pairs at 3.50 Å, all of the Ce3–Ce4 pairs at 3.54 Å, none of the Ce1–Ce2 pairs at 3.57 Å and none of the Ce2–Ce5 pairs at 3.57 Å", "energy_meV_per_magnetic_atom": 0}]}, "ground_state": {"method": "r²SCAN", "program": "dft", "energy_above_hull_meV_per_atom": 57}, "notes_on_the_results": {"notes": ["By their coarse meshes of k-points, the list's energies can be several meV off.", "Spins are parallel out to 3.50 Å, and opposed in all of the Ce3–Ce4 pairs at 3.55 Å and in all of the Ce1–Ce2 pairs at 3.56 Å.", "This is the lowest state found from 94 collinear starts. The list's distances and energies, per Ce, are from rougher runs with fewer k-points, on the structure relaxed from parallel spins. With the two compared states relaxed and with the full k-points, this state lies 8.1 meV per Ce below the state that parallel spins led to. The order that is lowest in the list has no final run to set against this one, so the pattern of the opposed spins is in doubt. Some spins of a parallel start turned over by themselves, so there is no relaxed parallel state to compare with. The list leaves out further states, from −5.4 up."]}}